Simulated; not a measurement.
{"formula": "Sc2HfTiN4", "space_group": "P2/m", "property": "relaxed structure and formation energy", "method": {"name": "r²SCAN", "program": "dft", "known_error": "On compounds other than oxides and halides in our tests, it missed measured formation enthalpies by 0.06 eV per atom and volumes by 1.6% on average. Its competing phases and elements may have used any of our builds. Put on one zero, their energies agreed within 0.13 meV per atom in nine of ten, but about one magnetic run in fifty ended in another state."}, "notes": ["A learned potential took the relaxation's first steps, and DFT finished it. No distortion of lower symmetry was looked for, except any that an order of spins or orbitals brings, so the crystal may be unstable against one.", "The values with spin–orbit coupling rest on a further run, with no atom moved. All the others leave it out.", "The hull is built from a list of measured and predicted phases of these elements, in the same method. Most of those were relaxed by a learned potential and then loosely by DFT, which in a few left the potential's cell as it was.", "In our tests the cohesive energies of 22 transition metals missed by 0.4 eV per atom on average, and a compound carries its elements' errors in proportion.", "The states at the Fermi level are averaged over about 0.1 eV.", "A label such as Sc1 counts that element's sites, in the structure's order.", "The formation energy is relative to hcp Sc (ferromagnetic in r²SCAN, unlike the real metal; the moments lower that metal by about 40 meV per Sc atom), hcp Hf, ω-Ti (lower in r²SCAN than its usual form) and N₂ molecules.", "Our list of phases has no other structure of this formula, so none was compared."], "structure": {"cell": {"a": 5.417, "b": 3.136, "c": 5.452, "beta": 109.38}, "sites": [["Sc", "1a", 0, 0, 0], ["Sc", "1e", 0.5, 0.5, 0], ["Hf", "1f", 0, 0.5, 0.5], ["Ti", "1g", 0.5, 0, 0.5], ["N", "2m", 0.2515, 0, 0.7433], ["N", "2n", 0.2571, 0.5, 0.2597]], "relaxed_in": "r²SCAN", "before_relaxation": {"source": "a calculated one from the Alexandria database", "space_group": "P2/m", "cell": {"a": 5.437, "b": 3.15, "c": 5.477, "beta": 109.38}, "sites": [["Sc", "1a", 0, 0, 0], ["Sc", "1e", 0.5, 0.5, 0], ["Hf", "1f", 0, 0.5, 0.5], ["Ti", "1g", 0.5, 0, 0.5], ["N", "2m", 0.2513, 0, 0.7429], ["N", "2n", 0.2566, 0.5, 0.2596]]}}, "values": {"formation_energy_eV_per_atom": -2.081, "energy_above_hull_meV_per_atom": 27, "cohesive_energy_eV_per_atom": 6.86, "band_gap_eV": 0.0, "states_at_fermi_level_per_eV_per_atom": 0.28, "unenhanced_sommerfeld_coefficient_mJ_per_K2_per_mol_of_atoms": 0.66, "density_g_per_cm3": 7.08, "volume_Å3_per_atom": 10.92, "magnetic_order": "none", "formation_energy_with_spin_orbit_eV_per_atom": -2.08, "band_gap_with_spin_orbit_eV": 0.0, "states_at_fermi_level_with_spin_orbit_per_eV_per_atom": 0.28, "dimensions_of_bonding": 3, "is_polar": false, "nearest_neighbours_Å": {"Ti–N": 2.18, "Hf–N": 2.21, "Sc–N": 2.23}, "neighbours": {"Sc1": "6 N (2 at 2.25 and 4 at 2.26 Å), 6 Sc (4 at 3.13 and 2 at 3.14 Å), 2 Ti at 3.14 Å and 4 Hf at 3.14 Å [ScN₆ octahedron]", "Sc2": "6 N at 2.23 Å, 6 Sc (4 at 3.13 and 2 at 3.14 Å), 2 Hf at 3.14 Å and 4 Ti at 3.14 Å [ScN₆ octahedron]", "Hf": "6 N at 2.21 Å, 4 Ti at 3.13 Å, 2 Hf at 3.14 Å and 6 Sc at 3.14 Å [HfN₆ octahedron]", "Ti": "6 N at 2.18 Å, 4 Hf at 3.13 Å, 2 Ti at 3.14 Å and 6 Sc at 3.14 Å [TiN₆ octahedron]", "N1": "1 Ti at 2.18 Å, 2 Hf at 2.21 Å and 3 Sc (2 at 2.23 and 1 at 2.25 Å)", "N2": "2 Ti at 2.18 Å, 1 Hf at 2.21 Å and 3 Sc (1 at 2.23 and 2 at 2.26 Å)"}, "lowest_mixture_of_other_formulas": [{"formula": "Sc5Hf3N8", "space_group": "R-3m", "share_of_atoms": 0.5, "formation_energy_eV_per_atom": -2.153, "structure_is_from": "Alexandria"}, {"formula": "TiN", "space_group": "Fm-3m", "share_of_atoms": 0.25, "formation_energy_eV_per_atom": -1.943, "structure_is_from": "the Materials Project"}, {"formula": "Sc3HfN4", "space_group": "Cmmm", "share_of_atoms": 0.25, "formation_energy_eV_per_atom": -2.183, "structure_is_from": "Alexandria"}], "energy_above_that_mixture_meV_per_atom": 27}, "notes_on_the_results": {"notes": ["Through its 6 N, Sc1 shares edges with 6 Sc, 4 Hf and 2 Ti, and corners with 6 Ti. Through its 6 N, Sc2 shares edges with 6 Sc, 2 Hf and 4 Ti, and corners with 6 Hf. Through its 6 N, Hf shares edges with 6 Sc, 2 Hf and 4 Ti, and corners with 6 Sc. Through its 6 N, Ti shares edges with 6 Sc, 4 Hf and 2 Ti, and corners with 6 Sc.", "No lower state came from starting with parallel or opposed spins. The first, coarse run had moments, which died in the relaxation."]}, "run_times": {"relaxation_and_ground_state": ["The learned potential PET-MAD, first guess at the structure, which DFT may not use (8 atoms): 12 s on 4 vCPUs (AMD EPYC).", "r²SCAN single point, 7 runs (8 atoms): from 10 s (384 k-points, light settings) to 22 s (384 k-points, spin-polarised, light settings) on 4 vCPUs (AMD EPYC), summing to 1.7 min.", "r²SCAN single point, 6 runs: from 10 s (8 atoms, 960 k-points) to 13 s (16 atoms, 210 k-points, spin-polarised, light settings) on 16 vCPUs (AMD EPYC), summing to 67 s.", "r²SCAN relaxation, 2 runs (8 atoms, 420 k-points, spin-polarised, 5 steps): 17 to 19 s each on 16 vCPUs (AMD EPYC).", "r²SCAN single point with band energies (8 atoms, 490 k-points, bands at 694 k-points): 14 s on 16 vCPUs (AMD EPYC).", "r²SCAN single point with density of states (8 atoms, 250 k-points, 2,000-point k-mesh for the density of states): 9 s on 16 vCPUs (AMD EPYC).", "r²SCAN+SOC single point with density of states (8 atoms, 250 k-points, 2,000-point k-mesh for the density of states): 30 s on 16 vCPUs (AMD EPYC).", "Together these used 49 vCPU-minutes."]}}